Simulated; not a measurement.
{"formula": "InP", "space_group": "F-43m", "property": "the elastic constants, and the bulk, shear and Young's moduli, in a hybrid", "method": {"name": "small strains in a hybrid, starting from the crystal as relaxed in HSEsol", "program": "dft", "run_in": "HSEsol", "as_run": ["The DFT code strained the relaxed crystal in HSEsol. Its stresses are corrected for a coarse k-mesh by runs of r²SCAN."], "in_general": "The crystal is strained slightly along each independent direction, in the hybrid that relaxed it and its own magnetic order. Each cell's atoms are relaxed on a coarse k-mesh, and r²SCAN's change of stress on a fine one corrects for that, except in a magnetic or correlated insulator, or where a strain nearly closes r²SCAN's gap. The moduli are Hill's means at 0 K. The DFT code relaxes the crystal and each strained cell's atoms, and gives the stresses. Our own scripts combine them and fit the constants."}, "notes": ["The DFT code strained the relaxed crystal in HSEsol. Its stresses are corrected for a coarse k-mesh by runs of r²SCAN."], "values": {"bulk_modulus_in_GPa": 74, "shear_modulus_in_GPa": 37, "Young's_modulus_in_GPa": 94}, "structure": {"cell": {"a": 5.852}, "sites": [["In", "4a", 0, 0, 0], ["P", "4c", 0.25, 0.25, 0.25]], "relaxed_in": "HSEsol", "starting_structure": "a measured one from the Crystallography Open Database"}, "notes_on_the_results": {"notes": ["Elastic constants in GPa (atoms relaxed under strains of about 1%): C₁₁ = 106, C₁₂ = 58.2, C₄₄ = 48.7.", "A polycrystal, by Hill's mean: bulk modulus 74.1 GPa, shear modulus 36.6 GPa, Young's modulus 94.3 GPa, Poisson's ratio 0.29.", "Held at the hybrid's lattice and not its own, and with its atoms relaxed, r²SCAN gives a bulk modulus of 77.5 GPa and a shear modulus of 34.3 GPa."]}, "run_times": {"this_calculation": ["r²SCAN relaxation in a fixed cell for the elastic constants, 3 runs (2 atoms, 7×7×7 k-mesh): from 4 s (1 step) to 6 s (3 steps) on 4 vCPUs (AMD EPYC), summing to 15 s.", "HSEsol relaxation in a fixed cell for the elastic constants, 2 runs (2 atoms, 5×5×5 k-mesh, 2 steps): 35 to 43 s each on 16 vCPUs (AMD EPYC).", "r²SCAN single point for the elastic constants, 4 runs (2 atoms): from 2 s (5×5×5 k-mesh) to 4 s (7×7×7 k-mesh) on 4 vCPUs, summing to 11 s.", "Together these used 23 vCPU-minutes."]}}